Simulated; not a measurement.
{"formula": "CaZn2F6", "space_group": "P-31m", "property": "surface energy and band edges", "of": {"face": "(1 1 -2 0)", "termination": "2 F, with F at 0.14 Å beneath it as cut"}, "method": {"name": "r²SCAN on a slab, with HSE06 for the band edges that are marked so", "program": "dft", "known_error": "In our tests on ten faces, ionisation energies were on average 0.4 eV off in HSE06 and 0.8 in r²SCAN, and up to 1.1 and 1.7 too low (MgO), and seven faces' affinities 0.3 and 0.4 eV off on average, and up to 0.9 and 1.2; the surface energy is untested."}, "notes": ["The band edges are the crystal's own, and leave out the face's states in the gap.", "The cut breaks 9.0 Zn–F (2.03 Å) and 4.5 Ca–F (2.28 Å) bonds per nm², for the two new faces together.", "The slab is bare and stoichiometric. A learned potential (PET-OMat) chose its cut and starting positions, from which r²SCAN relaxed it, with its middle held. A reconstruction may have been missed.", "The remaining notes are on the crystal's structure and ground state.", "The gap of a halide in r²SCAN is typically 25 to 35% too narrow, by our tests."], "structure": {"cell": {"a": 5.25, "c": 4.883}, "sites": [["Ca", "1a", 0, 0, 0], ["Zn", "2d", "1/3", "2/3", 0.5], ["F", "6k", 0.3516, 0, 0.2746]], "relaxed_in": "r²SCAN", "starting_structure": "a calculated one from the Alexandria database", "slab": {"atoms": 54, "thickness_A": 15.7, "surface_cell": {"a": 4.88, "b": 9.09, "gamma": 90.0}}}, "values": {"surface_energy_J_per_m2": 0.66, "ionisation_energy_eV": 8.69, "electron_affinity_eV": 3.2, "ionisation_energy_hse06_eV": 10.04, "electron_affinity_hse06_eV": 2.78, "gap_at_face_eV": 5.1, "filled_surface_states_above_valence_top_eV": 0.38, "tensile_surface_stress_averaged_over_directions_N_per_m": 0.6, "outer_atoms_move_out_from_slab_middle_A": {"F": -0.12}}, "ground_state": {"method": "r²SCAN", "program": "dft", "energy_above_hull_meV_per_atom": 17, "magnetic_order": "none"}, "run_times": {"this_property": ["The learned potential PET-OMat, first guess at the structure, which DFT may not use (9 atoms): 6 s on 4 vCPUs (AMD EPYC).", "The learned potential PET-OMat, screening and relaxations of candidate slabs, 3 runs (at most 128 atoms): from 81 s (1 face) to 10 min (12 faces) on 16 vCPUs (AMD EPYC), summing to 13 min.", "r²SCAN relaxation in a fixed cell, 2 runs (36 atoms, cell with vacuum): 57 s (12 k-points, 6 steps) and 74 s (8 k-points, 5 steps) on 4 vCPUs (Intel Xeon).", "r²SCAN relaxation in a fixed cell, 6 runs (cell with vacuum): from 11 s (27 atoms, 16 k-points, 4 steps) to 29 s (90 atoms, 8 k-points, 4 steps) on 16 vCPUs (AMD EPYC), summing to 2.2 min.", "r²SCAN single point, 10 runs: from 9 s (9 atoms, 96 k-points) to 37 s (36 atoms, 15 k-points, cell with vacuum) on 4 vCPUs, summing to 3.2 min.", "r²SCAN single point, 6 runs (cell with vacuum): from 10 s (54 atoms, 6 k-points) to 28 s (90 atoms, 12 k-points) on 16 vCPUs (AMD EPYC), summing to 1.7 min.", "r²SCAN single point with band energies, 4 runs (cell with vacuum): from 40 s (54 atoms, 15 k-points, bands at 18 k-points) to 78 s (90 atoms, 12 k-points, bands at 22 k-points) on 16 vCPUs, summing to 3.7 min.", "r²SCAN single point with band energies, 2 runs (9 atoms, bands at 1 k-point): 5 s (4×4×4 k-mesh) and 5 s (80 k-points) on 4 vCPUs (AMD EPYC).", "HSE06 single point with band energies (9 atoms, 4×4×4 k-mesh, bands at 1 k-point): 12 s on 16 vCPUs (AMD EPYC).", "HSE06 single point, 4 runs (cell with vacuum): from 13 s (27 atoms, 9 k-points) to 66 s (54 atoms, 6 k-points) on 16 vCPUs, summing to 2.7 min.", "Together these used 6.6 vCPU-hours.", "These runs were for 4 cuts of its faces together."]}}